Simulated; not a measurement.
{"formula": "CsBiS2", "space_group": "P2_1/c", "property": "effective masses", "method": {"name": "r²SCAN+rVV10 without spin–orbit coupling or phonons, as the bare bands' conductivity masses, averaged over each edge's carriers at 300 K", "program": "The DFT code and BoltzTraP2 26.3.1", "known_error": "Without spin–orbit coupling, masses in compounds of Tl, Pb, Bi, Po or At can be far off, and in our tests on two lead chalcogenides were about four times the measured ones or more."}, "notes": ["A carrier's mass is the harmonic mean over directions.", "The distance to the next band is the least at one k-point, among the states within 0.1 eV of the edge.", "Spin–orbit coupling on its heavy atoms can change the masses markedly.", "Coordinates of k are in the reciprocal axes of the conventional cell.", "The remaining notes are on the crystal's structure and ground state.", "Without spin–orbit coupling, the gap in r²SCAN+rVV10 of a compound of Pb, Bi or Po can be far wider than the real one, as it is in PbTe and Bi₂Te₃.", "With spin–orbit coupling a gap in r²SCAN+rVV10 is usually too narrow, so it needn't be nearer the real one than the gap without."], "structure": {"cell": {"a": 7.756, "b": 9.572, "c": 7.315, "beta": 101.67}, "sites": [["Cs", "4e", 0.1327, 0.0668, 0.285], ["Bi", "4e", 0.4174, 0.6657, 0.3543], ["S", "4e", 0.1903, 0.7477, 0.5376], ["S", "4e", 0.3228, 0.0888, 0.8024]], "relaxed_in": "r²SCAN+rVV10", "starting_structure": "a calculated one from the Materials Project"}, "values": {"electron_mass_mₑ": 0.56, "electron_masses_by_direction_mₑ": {"along c": 0.3, "along b": 0.54, "normal to the bc plane": 5.2}, "electron_density_of_states_mass_mₑ": 0.96, "effective_density_of_conduction_states_at_300_K_per_cm3": 2.4e+19, "conduction_bottom_at": "zone-boundary point k = (0.5, 0, 0)", "distance_to_the_next_conduction_band_eV": 0.55, "hole_mass_mₑ": 1.9, "hole_masses_by_direction_mₑ": {"at 2° from the normal to the ab plane": 1.1, "along b": 2.2, "at 2° from a": 5.4}, "hole_density_of_states_mass_mₑ": 3.7, "effective_density_of_valence_states_at_300_K_per_cm3": 1.8e+20, "valence_top_at": "near k = (0.09, 0, 0.35)", "distance_to_the_next_valence_band_eV": 0.0}, "ground_state": {"method": "r²SCAN+rVV10", "program": "dft", "energy_above_hull_meV_per_atom": 30, "magnetic_order": "none"}, "notes_on_the_results": {"notes": ["The remaining notes are on the crystal's structure and ground state.", "The crystal lies 30 meV per atom above another structure of this formula, one built by analogy with a form of RbBiS₂, in space group R-3m."]}, "run_times": {"this_property": ["r²SCAN+rVV10 single point with band energies, 6 runs (16 atoms, 20 k-points): from 11 s (bands at 40 k-points) to 37 s (bands at 260 k-points) on 16 vCPUs (AMD EPYC), summing to 2.9 min.", "r²SCAN+rVV10 single point with band energies (16 atoms, 20 k-points, bands at 1 k-point): 11 s on 4 vCPUs (AMD EPYC).", "BoltzTraP2, band interpolation and Boltzmann transport (16 atoms, 6 bands, 787 irreducible k-points): 24 s on 4 vCPUs (AMD EPYC).", "Together these used 49 vCPU-minutes."]}}